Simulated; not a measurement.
{"reaction": "[AlMe2(NMe2)]2 → 2 AlMe2(NMe2)", "what": "Splitting the dimer of (dimethylamido)dimethylaluminium, in the gas", "ligands": {"Me": "methyl", "NMe2": "dimethylamido"}, "about": "Each species is calculated as one uncharged molecule in vacuum, in its lowest form found, whatever its form in a real solid, liquid or vapour. Molecules are chosen to fill series, and some have never been made.", "series": ["Splitting the dimer of MMe2(NMe2), in the gas", "Splitting the dimer of Al(NMe2)Z2, in the gas", "Splitting the dimer of AlMe2Z, in the gas"], "method": {"program": "The DFT code, in Gaussian basis sets, with all electrons and scalar relativity (X2C).", "structures": "Shapes, conformers and spins were searched with the learned potential OrbMol-v2. The lowest few of each spin were then relaxed in PBE0-D3(BJ), which also gave the harmonic vibrations. That used x2c-TZVPPall on C and H, and the energies' basis on other atoms.", "energies": "Single points on those structures, each with a search for lower electronic states, in x2c-TZVPPall (quadruple zeta from K on) with added diffuse functions, and with no counterpoise correction. Open shells are unrestricted, and so is a singlet where that lowers it. Each species has the spin that is lowest in ωB97M-V, which is the main method. ωB97M(2) is a double hybrid.", "CCSD(T)": "On restricted Hartree–Fock orbitals, in x2c-TZVPPall, plus MP2's change on going to x2c-QZVPPall with added diffuse functions. Hf to Hg instead have cc-pwCVTZ-PP and cc-pwCVQZ-PP, with core potentials. The valence is correlated, with any shells just under it, and the rest is frozen. It isn't extrapolated to a complete basis.", "thermal_terms": "An ideal gas at 1 bar, of rigid rotors with PBE0-D3(BJ)'s unscaled harmonic vibrations. The entropy of modes under about 100 cm⁻¹ is damped by Grimme's formula. Only one conformer counts, so entropies and free energies of floppy molecules are rough. All the methods share these terms, and the spin–orbit shift.", "charges_and_bond_orders": "Intrinsic charges and spin populations come from the DFT code's own form of intrinsic atomic orbitals, and bond orders are Wiberg–Mayer indices in similar orbitals.", "spin_orbit_coupling": "Only degenerate radicals' first-order lowering is counted, from their PBE0 orbitals, or for a free atom from the DFT code's built-in PBE atom."}, "check_against_measurements": "This reaction counts as unchecked, as the check had too few cases like it. On 20 measured enthalpies of splitting dimers (halides of Li, Na, K, Al, Ga, In, Sn and Fe, and Al2Me6), ωB97M-V is off by a mean of 5 kJ/mol (3.1%), and passes the marks that were set beforehand.", "check_of_the_search": "Of 139 random reactions that were searched again, with 2.5 times the effort and other random starts, 0 of 263 species and 2 of 32 saddles came out over 4 kJ/mol lower. The largest fall in a barrier was 41 kJ/mol (13%). The reaction enthalpies moved by a mean of 0.1 kJ/mol (0.04%). That leaves out 1 whose repeat hadn't ended.", "products_less_reactants": {"enthalpy_at_298_K_kJ_per_mol": {"ωB97M-V": 231.2, "PBE0-D3(BJ)": 229.7, "r²SCAN-D4": 227.8, "ωB97M(2)": 228.4, "CCSD(T)": 231.5}, "agreement": "The 5 values agree on its sign. They span 4 kJ/mol, or 2% of ωB97M-V's.", "its_parts_kJ_per_mol": {"ωB97M-V electronic energy": 239.3, "spin–orbit shift": 0.0, "PBE0-D3(BJ) zero-point energy": -12.3, "heating to 298 K": 4.2}, "PBE0-D3(BJ)_entropy_at_298_K_J_per_mol_K": 227, "ωB97M-V_Gibbs_energy_at_1_bar_kJ_per_mol": {"298 K": 163, "500 K": 121, "700 K": 80}, "D3(BJ)_dispersion's_part_of_PBE0's_value_kJ_per_mol": 40.5}, "ceilings_on_the_rate": {"method": "A rough ceiling, as no path was searched: the equilibrium constant, times the rate at which the two products would rejoin if every collision of hard spheres 5 Å across did so, and at most kT/h. A barrier to rejoining, a change of spin or the need to line up makes the real rate lower, perhaps by powers of ten. It's the forward rate alone, in the high-pressure limit, so a small molecule at a reactor's pressure can be far slower, and a surface far faster. The rates aren't checked against measurements, and an error of 10 kJ/mol changes one 8-fold at 300 °C. The methods share their entropies, whose error can be tenfold too, and isn't in the spread.", "200 °C": {"log10_of_the_rate_per_s": {"ωB97M-V": -4.5, "PBE0-D3(BJ)": -4.3, "r²SCAN-D4": -4.1, "ωB97M(2)": -4.2, "CCSD(T)": -4.5}, "spread_across_methods_in_powers_of_ten": 0.4, "in_ωB97M-V": {"set_by": "the products' parting", "ΔH_kJ_per_mol": 229, "log10_of_the_prefactor_of_exp(−ΔH/RT)_per_s": 20.8}}, "300 °C": {"log10_of_the_rate_per_s": {"ωB97M-V": -0.3, "PBE0-D3(BJ)": -0.1, "r²SCAN-D4": 0.1, "ωB97M(2)": 0.0, "CCSD(T)": -0.3}, "spread_across_methods_in_powers_of_ten": 0.3, "in_ωB97M-V": {"set_by": "the products' parting", "ΔH_kJ_per_mol": 227, "log10_of_the_prefactor_of_exp(−ΔH/RT)_per_s": 20.5}}, "400 °C": {"log10_of_the_rate_per_s": {"ωB97M-V": 2.7, "PBE0-D3(BJ)": 2.8, "r²SCAN-D4": 3.0, "ωB97M(2)": 2.9, "CCSD(T)": 2.7}, "spread_across_methods_in_powers_of_ten": 0.3, "in_ωB97M-V": {"set_by": "the products' parting", "ΔH_kJ_per_mol": 226, "log10_of_the_prefactor_of_exp(−ΔH/RT)_per_s": 20.2}}}, "species": [{"species": "[AlMe2(NMe2)]2", "name": "(dimethylamido)dimethylaluminium dimer", "formula": "C8H24Al2N2", "spin": "singlet", "starts_relaxed": {"by the learned potential": 64, "by DFT, until clearly higher": 2}, "in_PBE0-D3(BJ)": {"bonds_to_the_centre": [{"ligand": "Me", "count": 4, "distances_Å": {"Al–C": 1.966}, "bond_order": 0.81, "relaxed_force_constant_N_per_m": 220, "ligand's_intrinsic_charge_e": -0.4}, {"ligand": "NMe2", "count": 2, "binds": "bridging", "distances_Å": {"Al–N": [1.973, 1.973]}, "sum_of_those_bonds'_orders": 0.99, "ligand's_intrinsic_charge_e": -0.29}], "angles_degrees": {"C–Al–C": [119], "C–Al–N": [110, 112], "N–Al–N": [88]}, "distance_between_the_centres_Å": 2.788, "bond_order_between_the_centres": 0.06, "centre's_charge_e": {"intrinsic": 1.1, "Bader": 2.38}, "dipole_moment_D": 0.84, "highest_filled_level_eV": -7.04, "orbital_gap_eV": 6.66, "zero_point_energy_kJ_per_mol": 816.9, "entropy_at_298_K_J_per_mol_K": 581, "strongest_harmonic_infrared_bands_[cm⁻¹,km/mol]": [[596, 104], [713, 631], [954, 163], [1223, 196], [3013, 201]], "atoms_Å": "Al 0.000 0.000 0.000; C 0.996 1.649 -0.392; H 0.772 2.012 -1.400; H 2.082 1.543 -0.327; H 0.713 2.452 0.296; C -1.964 0.030 -0.077; H -2.368 0.769 0.623; H -2.307 0.331 -1.072; H -2.448 -0.923 0.152; C -0.362 -1.519 2.426; N 0.676 -0.825 1.659; C 1.406 0.078 2.550; H -0.925 -2.201 1.789; H -1.071 -0.808 2.862; H 0.076 -2.107 3.239; H 1.878 -0.475 3.370; H 2.184 0.607 2.003; H 0.734 0.821 2.994; Al 1.803 -2.043 0.592; C 3.636 -1.342 0.475; H 4.162 -1.455 1.429; H 3.694 -0.285 0.204; H 4.221 -1.894 -0.268; C 1.529 -3.930 1.071; H 2.034 -4.588 0.357; H 1.968 -4.147 2.051; H 0.484 -4.247 1.114; C -0.227 -2.511 -1.404; N 0.769 -1.515 -1.003; C 1.572 -1.145 -2.169; H -0.843 -2.808 -0.555; H 0.253 -3.412 -1.799; H -0.894 -2.113 -2.176; H 0.945 -0.722 -2.962; H 2.322 -0.404 -1.897; H 2.088 -2.017 -2.585"}}, {"species": "AlMe2(NMe2)", "name": "(dimethylamido)dimethylaluminium", "formula": "C4H12AlN", "spin": "singlet", "starts_relaxed": {"by the learned potential": 24, "by DFT, until clearly higher": 1}, "in_PBE0-D3(BJ)": {"bonds_to_the_centre": [{"ligand": "Me", "count": 2, "distances_Å": {"Al–C": 1.956}, "bond_order": 0.83, "relaxed_force_constant_N_per_m": 228, "ligand's_intrinsic_charge_e": -0.38}, {"ligand": "NMe2", "count": 1, "distances_Å": {"Al–N": 1.781}, "bond_order": 0.92, "relaxed_force_constant_N_per_m": 371, "ligand's_intrinsic_charge_e": -0.38}], "angles_degrees": {"C–Al–C": [125], "C–Al–N": [118]}, "centre's_charge_e": {"intrinsic": 1.14, "Bader": 2.33}, "dipole_moment_D": 0.16, "highest_filled_level_eV": -6.14, "orbital_gap_eV": 5.76, "zero_point_energy_kJ_per_mol": 402.3, "entropy_at_298_K_J_per_mol_K": 404, "strongest_harmonic_infrared_bands_[cm⁻¹,km/mol]": [[712, 111], [756, 134], [1028, 122], [2974, 222], [3003, 107]], "atoms_Å": "Al 0.000 0.000 0.000; C -0.134 -0.514 -1.883; H -1.086 -0.198 -2.318; H 0.654 -0.051 -2.485; H -0.056 -1.595 -2.018; C 0.191 -1.251 1.491; H 1.124 -1.086 2.038; H 0.189 -2.291 1.156; H -0.620 -1.140 2.217; C -0.195 2.778 -0.601; N -0.057 1.737 0.387; C 0.032 2.270 1.723; H 0.660 3.469 -0.586; H -1.098 3.382 -0.433; H -0.261 2.355 -1.605; H -0.861 2.852 1.989; H 0.136 1.467 2.456; H 0.897 2.939 1.836"}}], "notes_on_the_results": {"remarks": ["The dimer is bridged by 2 NMe2."]}, "run_times": ["search over shapes, conformers and spins, with the learned potential OrbMol-v2, 2 runs (18 to 36 atoms): 110 to 528 s each on 4 vCPUs (AMD EPYC).", "PBE0-D3(BJ) relaxations and vibrations, in the DFT code (36 atoms): 352 s on 16 vCPUs (AMD EPYC).", "single points in four functionals, with PBE0's charges and bond orders, in the DFT code (36 atoms): 187 s on 16 vCPUs (AMD EPYC).", "PBE0-D3(BJ) relaxations and vibrations, in the DFT code (18 atoms): 95 s on 8 vCPUs (AMD EPYC).", "single points in four functionals, with PBE0's charges and bond orders, in the DFT code (18 atoms): 59 s on 8 vCPUs (AMD EPYC).", "CCSD(T) in a triple-zeta basis, and MP2 in a quadruple-zeta one, in the DFT code (36 atoms): 72 s on one H200.", "CCSD(T) in a triple-zeta basis, and MP2 in a quadruple-zeta one, in the DFT code (18 atoms): 144 s on 16 vCPUs (AMD EPYC)."]}